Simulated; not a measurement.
{"formula": "Ag2FeSn3Se8", "space_group": "R-3m", "property": "a calculation that gave no result", "of": {"calculation": "the electrons' response", "settings": {"functional": "hse06"}}, "method": {"name": "the electrons' response in HSE06, for the crystal as relaxed in r²SCAN", "program": "dft"}, "notes": ["The remaining notes are on the crystal's structure and ground state.", "Without a U, r²SCAN can turn an insulating sulfide or selenide with moments into a metal, as r²SCAN did GaV₄S₈ in our tests, though most such metals had no gap in HSE06 either.", "r²SCAN can give a metal moments that are too large, or that the real one lacks, and can choose the wrong order."], "caution": "The crystal's structure or ground state is in some doubt; see the notes after the results.", "structure": {"cell": {"a": 7.974, "c": 19.186}, "sites": [["Ag", "6c", 0, 0, 0.3896], ["Fe", "3a", 0, 0, 0], ["Sn", "9d", 0.5, 0, 0.5], ["Se", "6c", 0, 0, 0.2475], ["Se", "18h", 0.1503, 0.8497, 0.0832]], "relaxed_in": "r²SCAN", "starting_structure": "a calculated one, made by putting other elements into a structure from the Materials Project or the Crystallography Open Database and relaxing it with the learned potential PET-OMat"}, "ground_state": {"method": "r²SCAN", "program": "dft", "energy_above_hull_meV_per_atom": 12, "magnetic_order": "antiferromagnetic"}, "notes_on_the_results": {"notes": ["It was stopped before it finished.", "The remaining notes are on the crystal's structure and ground state.", "In its magnetic order, a distortion shifts atoms by up to 0.02 Å, which is averaged out in the structure that is given."]}, "run_times": {"this_calculation": ["HSE06 single point (28 atoms, 15 k-points, spin-polarised): 2.6 min on 16 vCPUs (Intel Xeon).", "HSE06 DFPT permittivity and Born charges with their ground state, unfinished (28 atoms, 15 k-points, spin-polarised): 10 h on 32 vCPUs (Intel Xeon).", "Together these used 321 vCPU-hours."]}}